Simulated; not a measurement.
{"formula": "Sr3S2I2", "space_group": "C2/m", "property": "electric field gradients and quadrupole couplings", "method": {"name": "r²SCAN+rVV10", "program": "dft", "known_error": "In our tests on 74 crystals, 83 quadrupole couplings of various elements lay typically 10% from the measured ones, and within 25% four times in five, though small ones can be far off."}, "notes": ["The gradients are for atoms at rest. Vzz is the tensor's principal value of largest size. A coupling is the size of eQVzz/h, for the isotope's tabulated quadrupole moment Q (Stone, IAEA, INDC(NDS)-0833, 2021). A site's number counts its element's sites in the structure's order.", "Spin–orbit coupling is left out, which can move the gradients at and beside I. In our tests it moved some heavy elements' by next to nothing, and Bi's in Bi₂Se₃ by over half.", "The remaining notes are on the crystal's structure and ground state.", "The gap in r²SCAN+rVV10 is typically 20 to 30% too narrow, by our tests."], "caution": "Some of these results are doubtful; see the notes after them.", "values": {"sites": {"Sr1": {"Vzz_1e21_V_per_m2": 7.45, "asymmetry": 0.15, "isotope": "87Sr", "quadrupole_coupling_size_MHz": 54.9, "highest_NQR_line_MHz": 9.14}, "Sr2": {"Vzz_1e21_V_per_m2": 0.82, "asymmetry": 0.22, "isotope": "87Sr", "quadrupole_coupling_size_MHz": 6.08, "highest_NQR_line_MHz": 1.01}, "S": {"Vzz_1e21_V_per_m2": -0.51, "asymmetry": 0.25, "isotope": "33S", "quadrupole_coupling_size_MHz": 0.857, "highest_NQR_line_MHz": 0.433}, "I": {"Vzz_1e21_V_per_m2": 8.19, "asymmetry": 0.97, "isotope": "127I", "quadrupole_coupling_size_MHz": 136, "highest_NQR_line_MHz": 36.2}}}, "structure": {"cell": {"a": 14.441, "b": 4.281, "c": 8.089, "beta": 97.75}, "sites": [["Sr", "2a", 0, 0, 0], ["Sr", "4i", 0.234, 0, 0.7757], ["S", "4i", 0.3691, 0, 0.0828], ["I", "4i", 0.1226, 0, 0.3832]], "relaxed_in": "r²SCAN+rVV10", "starting_structure": "a calculated one from the Alexandria database"}, "ground_state": {"method": "r²SCAN+rVV10", "program": "dft", "energy_above_hull_meV_per_atom": 64, "magnetic_order": "none"}, "notes_on_the_results": {"notes": ["By Löwdin's projections, I's p orbital along the axis of Vzz holds 1.74 electrons, and the two across it 1.79 each on average. These counts move charge from anions to cations, so they compare only between sites with like neighbours, and to about 0.03 electron. In our tests an imbalance of under 0.2 electron followed the gradient poorly.", "Where the asymmetry is near 1, Vzz's sign and axis say little."]}, "run_times": {"this_property": ["r²SCAN+rVV10 single point with electric field gradients (7 atoms, 200 k-points): 29 s on 4 vCPUs (Intel Xeon).", "r²SCAN+rVV10 single point (7 atoms, 200 k-points): 45 s on 4 vCPUs (Intel Xeon).", "Together these used 4.9 vCPU-minutes."]}}